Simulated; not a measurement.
{"formula": "YI3", "space_group": "R-3", "property": "large polarons", "method": {"name": "r²SCAN+rVV10, by Fröhlich's model and Feynman's solution of it, from the band masses, the Born charges and the vibrations at Γ, with the response to a field in r²SCAN", "program": "dft", "known_error": "In our tests on six simple semiconductors and halides, the electrons' coupling lay within 20% of the value that follows from measurements in five (listed by Devreese, arXiv:cond-mat/0004497) and was half of it in CuCl (whose measured phonon we took from memory), and holes, edges of d or f bands and compounds of Pb, Bi or Po weren't tested."}, "notes": ["Spin–orbit coupling is left out. Where an edge is made of the levels of I, other than s levels, it can change that carrier's mass severalfold, and the other values change with the mass.", "Masses are in electron masses, at the polar phonons' energy from each band edge, and α is the Fröhlich coupling. The model leaves out short-range forces, which can trap a carrier whatever its α.", "Here k is in the reciprocal vectors of the cell that is given.", "The remaining notes are on the crystal's structure and ground state.", "The gap of a halide in r²SCAN+rVV10 is typically 25 to 35% too narrow, by our tests.", "With spin–orbit coupling a gap in r²SCAN+rVV10 is usually too narrow, so it needn't be nearer the real one than the gap without."], "structure": {"cell": {"a": 7.493, "c": 20.812}, "sites": [["Y", "6c", 0, 0, 0.1663], ["I", "18f", 0.0009, 0.3423, 0.4158]], "relaxed_in": "r²SCAN+rVV10", "starting_structure": "a measured one from the Crystallography Open Database"}, "values": {"electron_frohlich_coupling": 3.24, "electron_polaron_binding_meV": 70, "electron_polaron_mass_m_e": null, "hole_frohlich_coupling": 2.78, "hole_polaron_binding_meV": 60, "hole_polaron_mass_m_e": 1.9, "mean_longitudinal_polar_phonon_meV": 21}, "ground_state": {"method": "r²SCAN+rVV10", "program": "dft", "energy_above_hull_meV_per_atom": 0, "magnetic_order": "none"}, "notes_on_the_results": {"notes": ["ε∞ is 4.14 and ε₀ is 6.76, and 1/ε∞ − 1/ε₀, as a mean over directions, is 0.0905. The longitudinal polar modes that screen most lie between 13 and 26 meV.", "Electrons, at the zone-boundary point k = (0.5, 0, 0.5): the conductivity mass is 1.4, and α uses ⟨√m⟩² = 2.2. Summed over the polar modes, α is 3.24, and with a mean phonon of 21 meV the length √(ħ/2mω) is 9.1 Å. The polaron is bound by 70.2 meV, and its mass is 4.4. With the band's anisotropy, the coupling adds to the polaron's mass, to first order, as α = 4.94 would in a round band. By direction and band, the masses run from about 0.62 to 26 or more, so one mass stands for them only roughly. The band is no ellipsoid, and by a rough estimate its warping could change the polaron's mass by over a fifth. So the polaron's mass counts as no value.", "Holes, at Γ: the conductivity mass is 0.87, and α uses ⟨√m⟩² = 1.2. Summed over the polar modes, α is 2.78, and with a mean phonon of 21 meV the length √(ħ/2mω) is 12.2 Å. The polaron is bound by 59.7 meV, and its mass is 1.9. With the band's anisotropy, the coupling adds to the polaron's mass, to first order, as α = 3.92 would in a round band. By direction and band, the masses run from about 0.28 to 3.3 or more, so one mass stands for them only roughly. The band is no ellipsoid, and by a rough estimate its warping could change the polaron's mass by a tenth to a fifth.", "Each band within 0.12 eV of an edge is calculated out to 0.4 Å⁻¹ from it, and interpolated smoothly between the calculated directions. The conductivity mass is from the carriers' mean squared speed in those bands, by Boltzmann's weights. Their kT is set to two fifths of the phonons' energy, so that a parabolic band's current would be carried at that energy.", "For the coupling and the range of masses, a band is taken as a parabola in each direction, which understates α and the polaron's mass where it flattens further out. Where it doesn't reach the phonons' energy, the parabola is fitted where it comes nearest to that, and is rough. In the coupling, a split-off band counts by its Boltzmann factor at 300 K, or is left out if it's over 0.04 eV away and flat in some direction. A polaron's mass is the conductivity mass times the factor that Feynman's whole solution gives for the ellipsoid that best fits its band."]}, "run_times": {"this_property": ["r²SCAN+rVV10 finite-difference Γ-point phonons with their ground state (8 atoms, 3×3×3 k-mesh): 38 s on 16 vCPUs (Intel Xeon).", "r²SCAN DFPT permittivity and Born charges with their ground state (8 atoms, 3×3×3 k-mesh, further k-points of its own for the field's response): 13 s on 16 vCPUs (AMD EPYC).", "r²SCAN+rVV10 single point with band energies, 2 runs (8 atoms, 3×3×3 k-mesh): 12 s (bands at 189 k-points) and 13 s (bands at 77 k-points) on 16 vCPUs (Intel Xeon).", "r²SCAN+rVV10 single point with band energies (8 atoms, 3×3×3 k-mesh, bands at 359 k-points): 41 s on 4 vCPUs (Intel Xeon).", "Together these used 23 vCPU-minutes."]}}